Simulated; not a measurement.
{"formula": "Ba3CaSn2O6", "space_group": "P-3m1", "property": "Mössbauer parameters", "of": {"nucleus": "119Sn"}, "method": {"name": "r²SCAN", "program": "dft", "known_error": "In our tests its isomer shifts missed 27 measured ones by 0.12 mm/s on average, and its splittings were typically a quarter off, and too large for tin(II)."}, "notes": ["The parameters are for atoms at rest. Velocities are for the γ ray of 23.87 keV. The splitting has the sign of eQVzz, for the excited level's tabulated quadrupole moment Q of −132 mb (Stone, IAEA, INDC(NDS)-0833, 2021).", "The isomer shift is against CaSnO₃ or SnO₂, from the density at the nucleus by a straight line that is fitted to the measured shifts of 27 sites. How well it ranks similar crystals hasn't been tested.", "Spin–orbit coupling is left out, which can move the gradients at and beside Sn. In our tests it moved some heavy elements' by next to nothing, and Bi's in Bi₂Se₃ by over half.", "The remaining notes are on the crystal's structure and ground state.", "The gap in r²SCAN is typically 20 to 30% too narrow, by our tests."], "structure": {"cell": {"a": 6.116, "c": 7.067}, "sites": [["Ba", "1a", 0, 0, 0], ["Ba", "2d", "1/3", "2/3", 0.3766], ["Ca", "1b", 0, 0, 0.5], ["Sn", "2d", "1/3", "2/3", 0.8531], ["O", "6i", 0.1731, 0.8269, 0.6963]], "relaxed_in": "r²SCAN", "starting_structure": "a calculated one from the Alexandria database"}, "values": {"sites": {"Sn": {"isomer_shift_mm_per_s": 1.79, "quadrupole_splitting_mm_per_s": 2.12, "Vzz_1e21_V_per_m2": -25.6, "asymmetry": 0, "Vzz_axis": "along c"}}}, "ground_state": {"method": "r²SCAN", "program": "dft", "energy_above_hull_meV_per_atom": 0, "magnetic_order": "none"}, "notes_on_the_results": {"notes": ["By Löwdin's projections, Sn's valence shell holds 1.25 s and 1.81 p electrons, of which the p orbital along the axis of Vzz holds 0.84 electrons, and the two across it 0.49 each on average. These counts move charge from anions to cations, so they compare only between sites with like neighbours, and to about 0.03 electron. In our tests such counts followed large changes of a gradient, but not always those of about 10%. In a few test crystals an s electron was worth about +3.6 mm/s of shift, and a p electron −0.4."]}, "run_times": {"this_property": ["r²SCAN single point with electric field gradients (12 atoms, 180 k-points): 9 s on 4 vCPUs (AMD EPYC).", "r²SCAN single point (12 atoms, 180 k-points): 13 s on 4 vCPUs (AMD EPYC).", "Together these used 88 vCPU-seconds."]}}